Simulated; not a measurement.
{"formula": "Ca2Rh12Si7", "space_group": "P-3", "property": "Bader charges", "method": {"name": "r²SCAN, with Bader's analysis of the density", "program": "our DFT code", "known_error": "In our tests on over 100 crystals, our DFT code's and VASP's mean charges of an element differed by 0.01 e in the median, and by about 0.3 e at most, in perchlorates, where our DFT code's match a calculation with all the electrons."}, "notes": ["Sites are numbered by element in the order of the structure's list, and are given only where an element's atoms differ by 0.05 e or more.", "A Bader charge is not an oxidation state: in a salt it's usually smaller, and in an alloy it also counts how the atoms share the space.", "Our own script averages the atoms' charges, and gives any maximum of the density on a bond between two like atoms of a non-metal or metalloid to those atoms.", "Electrons between the atoms, as in an electride, count as an atom's unless the density has a maximum there."], "caution": "The crystal's structure or ground state is in some doubt; see the notes after the results.", "structure": {"cell": {"a": 9.674, "c": 3.837}, "sites": [["Ca", "2d", "1/3", "2/3", 0.2491], ["Rh", "6g", 0.0612, 0.4417, 0.7484], ["Rh", "6g", 0.1182, 0.2597, 0.245], ["Si", "1a", 0, 0, 0], ["Si", "6g", 0.108, 0.7091, 0.7494]], "relaxed_in": "r²SCAN", "starting_structure": "a calculated one from the Alexandria database"}, "values": {"mean_charges_e": {"Ca": 1.41, "Rh": -0.71, "Si": 0.82}, "charges_of_unlike_sites_e": {"Rh1": -0.76, "Rh2": -0.67, "Si1": 1.08, "Si2": 0.78}, "mean_basin_volumes_Å3": {"Ca": 12.3, "Rh": 17.5, "Si": 11.0}}, "ground_state": {"method": "r²SCAN", "program": "our DFT code", "energy_above_hull_meV_per_atom": 7, "magnetic_order": "none"}, "notes_on_the_results": {"notes": ["The remaining notes are on the crystal's structure and ground state.", "The crystal lies 7 meV per atom above another structure of this formula, one built by analogy with a form of Ca₂Rh₁₂As₇, in space group P-6."]}, "run_times": {"this_property": ["Our DFT code, r²SCAN single point with Bader charges (21 atoms, 325 k-points): 51 s on 16 vCPUs (Intel Xeon)."]}}